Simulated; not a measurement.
{"formula": "Tl3Tb2BiSe6", "space_group": "C2/m", "property": "band gap", "method": {"name": "HSE06, without phonons or spin–orbit coupling", "program": "Our DFT code (and our DFT code for the ground state's spin–orbit coupling)", "known_error": "We have no test on a narrow gap among heavy atoms with 4f electrons in the core, and in our tests on 56 compounds of Tl, Pb or Bi, HSE06 without spin–orbit coupling missed the measured gap by 0.5 eV on average, and was usually too wide."}, "notes": ["Real 4f levels can lie within the gap, and absorb light below it.", "Coordinates of k are in the reciprocal axes of the conventional cell.", "The remaining notes are on the crystal's structure and ground state.", "Tb is calculated as trivalent, with its 4f electrons held in the core, so their moment and levels are left out. Its PAW file is pslibrary's, regenerated with an added f projector that was set by agreement with VASP."], "caution": "Some of these results are doubtful; see the notes after them.", "values": {"band_gap_eV": 1.14, "gap_type": "indirect", "valence_top_at": "zone-boundary point k = (0, 0, 0.5)", "conduction_bottom_at": "zone-boundary point k = (0, 1, 0)", "least_direct_gap_eV": 2.02, "least_direct_gap_at": "zone-boundary point k = (0, 0, 0.5)", "band_gap_with_spin_orbit_eV": null}, "structure": {"cell": {"a": 7.245, "b": 12.554, "c": 8.017, "beta": 107.52}, "sites": [["Tl", "2a", 0, 0, 0], ["Tl", "4g", 0, 0.334, 0], ["Tb", "4h", 0, 0.1668, 0.5], ["Bi", "2d", 0, 0.5, 0.5], ["Se", "4i", 0.2297, 0, 0.7098], ["Se", "8j", 0.2401, 0.3299, 0.71]], "relaxed_in": "r²SCAN+rVV10", "starting_structure": "a calculated one from the Alexandria database"}, "ground_state": {"method": "r²SCAN+rVV10", "program": "Our DFT code, and our DFT code for spin–orbit coupling", "energy_above_hull_meV_per_atom": 2, "band_gap_eV": 0.91, "band_gap_with_spin_orbit_eV": 0.49, "magnetic_order_without_4f_moments": "none"}, "notes_on_the_results": {"notes": ["The gap with spin–orbit coupling isn't calculated in HSE06, since the build that ran it can't add the coupling with 4f electrons in the core. The change that the coupling makes in the ground state's gap can't stand in for HSE06's, since that gap is closed or may be inverted.", "Spin–orbit coupling, which is left out, may narrow this gap, or close or invert one so narrow.", "The remaining notes are on the crystal's structure and ground state.", "The earlier builds can't add it with PAW files that hold 4f electrons in the core. The two runs' gaps are 0.48 eV with the coupling and 0.90 eV without it, and the gap that is given adds that change to the ground state's own."]}, "run_times": {"this_property": ["Our DFT code, HSE06 single point with band energies (12 atoms, 45 k-points, bands at 4 k-points): 3.0 min on 16 vCPUs (AMD EPYC)."]}}